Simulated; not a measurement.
{"formula": "(H3O)Br·H2O", "space_group": "P2_1/c", "property": "band gap under pressure", "method": {"name": "r²SCAN+rVV10, from cells of slightly less and more volume with the shape and atoms relaxed, at 0 K", "program": "dft", "known_error": "In our tests of r²SCAN on nine mostly stiff crystals without moments, the gap's dE/d ln V was on average 1.0 eV from the measured one and its dE/dP 7 meV per GPa, though a soft crystal's error per GPa can be many times that."}, "notes": ["Its molecules, chains or layers are only weakly bound to one another, so the modulus, and any slope per GPa, is rough.", "The remaining notes are on the crystal's structure and ground state.", "In a crystal of molecules, the gap in r²SCAN+rVV10 was typically 35 to 45% narrower than by G₀W₀ in our tests."], "structure": {"cell": {"a": 4.067, "b": 12.213, "c": 6.961, "beta": 101.17}, "sites": [["O", "4e", 0.0895, 0.1198, 0.0368], ["O", "4e", 0.1516, 0.5551, 0.1944], ["H", "4e", 0.0342, 0.5928, 0.3413], ["H", "4e", 0.0823, 0.6419, 0.5795], ["H", "4e", 0.2337, 0.185, 0.0773], ["H", "4e", 0.2365, 0.6018, 0.1006], ["H", "4e", 0.2632, 0.0162, 0.6966], ["Br", "4e", 0.4493, 0.6721, 0.8421]], "relaxed_in": "r²SCAN+rVV10", "starting_structure": "a calculated one from the Materials Project"}, "values": {"gap_slope_with_pressure_meV_per_GPa": 132, "gap_slope_with_log_volume_eV": -2.15, "least_direct_gap_slope_with_log_volume_eV": -2.15, "hydrostatic_bulk_modulus_GPa": 16.3}, "ground_state": {"method": "r²SCAN+rVV10", "program": "dft", "energy_above_hull_meV_per_atom": 3, "band_gap_eV": 4.94, "magnetic_order": "none"}, "notes_on_the_results": {"notes": ["With 2% less and more volume (steps of 0.02 in ln V), and the shape and atoms relaxed, the pressure changes by +0.34 and −0.31 GPa, which is a bulk modulus of 16.3 GPa. Each 1% of volume changes a by 0.53%, b by 0.27% and c by 0.17%, and the angles too.", "The r²SCAN+rVV10 gap changes by +43 meV when squeezed and by −43 meV when stretched, so dE/d ln V is −2.15 eV and dE/dP is 132.1 meV per GPa.", "The gap stays direct, so the least direct gap has nearly the same slope."]}, "run_times": {"this_property": ["r²SCAN+rVV10 relaxation in a fixed cell, 9 runs (32 atoms, 135 k-points): from 8 s (2 steps) to 57 s (7 steps) on 16 vCPUs, summing to 3.6 min.", "r²SCAN+rVV10 single point with band energies, 3 runs (32 atoms, bands at 34 k-points): from 5 s (36 k-points) to 13 s (30 k-points) on 16 vCPUs, summing to 25 s.", "Together these used 65 vCPU-minutes."]}}